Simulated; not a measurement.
{"formula": "CrRh7", "space_group": "Fm-3m", "property": "relaxed structure and formation energy", "method": {"name": "r²SCAN", "program": "dft", "known_error": "On magnetic metals in our tests, it missed measured formation enthalpies by 0.08 eV per atom and volumes by 2% on average. Its competing phases and elements may have used any of our builds. Put on one zero, their energies agreed within 0.13 meV per atom in nine of ten, but about one magnetic run in fifty ended in another state."}, "notes": ["A learned potential took the relaxation's first steps, and DFT finished it. No distortion of lower symmetry was looked for, except any that an order of spins or orbitals brings, so the crystal may be unstable against one.", "The hull is built from a list of measured and predicted phases of these elements, in the same method. Most of those were relaxed by a learned potential and then loosely by DFT, which in a few left the potential's cell as it was.", "In our tests the cohesive energies of 22 transition metals missed by 0.4 eV per atom on average, and a compound carries its elements' errors in proportion.", "The states at the Fermi level are averaged over about 0.1 eV.", "A label such as Rh1 counts that element's sites, in the structure's order.", "The formation energy is relative to antiferromagnetic bcc Cr and fcc Rh.", "Our list of phases has no other structure of this formula, so none was compared.", "r²SCAN puts the magnetic metals Cr, Fe and Co too low in energy beside many of their compounds, so one that has been made can seem unstable, most of all where that element is among its competing phases. In our tests, the formation energies of CoSb, Co₂P, Zr₂Co, HfCo₂, FeGe, FeSi and Cr₃Si lay about 0.1 to 0.2 eV per atom above measured ones, but those of Pt's alloys with Cr or Fe (CrPt₃, FePt, FePt₃ and Fe₃Pt) lay about as far below.", "r²SCAN can give a metal moments that are too large, or that the real one lacks, and can choose the wrong order."], "values": {"formation_energy_eV_per_atom": -0.091, "energy_above_hull_meV_per_atom": 0, "cohesive_energy_eV_per_atom": 5.29, "band_gap_eV": 0.0, "states_at_fermi_level_per_eV_per_atom": 1.01, "unenhanced_sommerfeld_coefficient_mJ_per_K2_per_mol_of_atoms": 2.38, "density_g_per_cm3": 11.73, "volume_Å3_per_atom": 13.67, "magnetic_order": "ferromagnetic", "kind_of_order_is_decided_in_this_method": true, "net_moment_μB_per_formula_unit": 1.7, "dimensions_of_bonding": 3, "is_polar": false, "nearest_neighbours_Å": {"Cr–Rh": 2.68, "Rh–Rh": 2.68}, "neighbours": {"Cr": "12 Rh at 2.68 Å [cuboctahedron]", "Rh1": "12 Rh at 2.68 Å [cuboctahedron]", "Rh2": "2 Cr at 2.68 Å and 10 Rh at 2.68 Å [cuboctahedron]"}, "lowest_mixture_of_other_formulas": [{"formula": "CrRh3", "space_group": "Pm-3m", "share_of_atoms": 0.5, "formation_energy_eV_per_atom": -0.155, "structure_is_from": "the Materials Project"}, {"formula": "Rh", "share_of_atoms": 0.5}], "energy_above_that_mixture_meV_per_atom": -14}, "structure": {"cell": {"a": 7.591}, "sites": [["Cr", "4a", 0, 0, 0], ["Rh", "4b", 0.5, 0.5, 0.5], ["Rh", "24d", 0, 0.25, 0.25]], "relaxed_in": "r²SCAN", "before_relaxation": {"source": "a calculated one from the Alexandria database", "space_group": "Fm-3m", "cell": {"a": 7.626}, "sites": [["Cr", "4a", 0, 0, 0], ["Rh", "4b", 0.5, 0.5, 0.5], ["Rh", "24d", 0, 0.25, 0.25]]}}, "run_times": {"relaxation_and_ground_state": ["The learned potential PET-OMat, first guess at the structure, which DFT may not use (8 atoms): 11 s on 4 vCPUs (AMD EPYC).", "r²SCAN single point, 6 runs: from 3 s (8 atoms, 432 k-points, light settings) to 67 s (16 atoms, 216 k-points, spin-polarised, light settings) on 4 vCPUs, summing to 98 s.", "r²SCAN single point, 4 runs (spin-polarised): from 10 s (16 atoms, 256 k-points, light settings) to 42 s (32 atoms, 256 k-points) on 16 vCPUs (AMD EPYC), summing to 96 s.", "r²SCAN relaxation, 3 runs (spin-polarised): from 7 s (8 atoms, 7×7×7 k-mesh, 2 steps) to 87 s (32 atoms, 98 k-points, 4 steps) on 4 vCPUs, summing to 2.1 min.", "r²SCAN relaxation (32 atoms, 256 k-points, spin-polarised, 4 steps): 5 s on one H100 GPU.", "r²SCAN relaxation (16 atoms, 196 k-points, spin-polarised, 4 steps): 2.0 min on 16 vCPUs (AMD EPYC).", "r²SCAN relaxation (32 atoms, 98 k-points, spin-polarised, 5 steps): 17 min on 32 vCPUs (AMD EPYC).", "r²SCAN relaxation (32 atoms, 256 k-points, spin-polarised, 4 steps): 3.3 min on one H100 GPU.", "r²SCAN single point, 2 runs (16 atoms, 500 k-points, spin-polarised): 64 to 86 s each on 16 vCPUs (AMD EPYC).", "r²SCAN single point, 2 runs (32 atoms, 256 k-points, spin-polarised): 11 min each on 32 vCPUs (Intel Xeon).", "r²SCAN single point with band energies (8 atoms, 9×9×9 k-mesh, bands at 72 k-points, spin-polarised): 3 s on one H100 GPU.", "Together these used 22 vCPU-hours and 3.4 min of an H100."]}}